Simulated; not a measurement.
{"step": "cyclo[CCH(O)CH2CH2CHCHCH2CH2]* + O* → cyclo[CCH(O)CH2CH2CCHCH2CH2]* + OH*", "face": "Ir(111)", "about": "Part of a network of reactions for the thermal atomic layer deposition of Ir on itself. The slab was cut from the crystal at rev-vdW-DF2's lattice (a = 3.859 Å), and is 11.1 Å thick, with its lowest 67% of atoms held. In rev-vdW-DF2's tests of this slab with Cl, CO and an adatom, a finer k-mesh than the energies' moved an energy of adsorption by up to 0.02 eV (1.0%), a wider cell (where the site was the same) by 0.05 eV (2.3%), and more held layers by 0.06 eV (2.9%), where the percentages are of those energies' mean size.", "method": "Plane-wave PAW DFT in our DFT code. rev-vdW-DF2 made the structures and vibrations, from starts that learned potentials proposed, and r²SCAN+rVV10, optB88-vdW and RPBE are single points on those structures. optB88-vdW is close kin to rev-vdW-DF2, so their agreement shows little, and RPBE has no dispersion, so it binds large fragments too weakly. A star marks what is adsorbed. Each fragment is alone in its cell on a clean face, where a film that grows is crowded and rough. Energies are electronic, with no zero-point energy unless they say so. The slab is Ir150, with its lowest 100 atoms held, in a cell of 1.61 nm² by 30 Å, with a dipole correction. Its k-mesh is 2×2 shifted for structures and 3×3 shifted for energies, which are extrapolated from a Gaussian smearing of 0.2 eV. Each energy had a search for lower electronic states. rev-vdW-DF2's also tested for a magnet, and the other methods have spin only where it found one. Wavenumbers are with the slab held still, so by the reduced mass the stretch of a bond to one of its atoms is too low, by up to about half where that atom is much the lighter. Reactants and products are each at their lowest found, and apart, from runs that aren't among those timed here. Atoms count as bonded within 1.22 times the sum of their covalent radii plus 0.1 Å, and hollows of different stacking aren't told apart.", "search": "The learned potential PET-MAD began 18 scans and 40 guesses with the bonds half made, and refined the lowest, which it also tried at 24 other places. Another learned potential climbed from 32 copies of the lowest tops. DFT tried 3 of the lowest paths, and a lower one may exist. Moves between sites and conformers are taken to be faster than the step. One calculator jumped between all these structures, which is the likely cause of any warning on its trajectory's energy.", "known_errors": ["Against 15 barriers of small molecules on Ru, Rh, Ir and NiAl, derived from measurements (three are those of functionals that match molecular beams, one of them RPBE), the mean absolute error was 0.41 eV (46% of the mean size) in rev-vdW-DF2, 0.50 (55%) in r²SCAN+rVV10, 0.35 (39%) in optB88-vdW and 0.16 (18%) in RPBE. On average rev-vdW-DF2 put the 7 from the gas 0.56 eV (77%) too low, the 5 splittings on the surface 0.29 eV (31%) too low and the 3 recombinations 0.28 eV (22%) too high. In rev-vdW-DF2, 29 differences between them of over 0.2 eV (0.87 on average) were 58% off, and 86% had the right sign. So rev-vdW-DF2 missed our pass mark (0.2 eV and 25%, with differences under 50% off and 85% right in sign). RPBE met it. Trends between faces are barely tested. No measured case had a halogen, a precursor or a large ligand, or was on Mo or a silicide.", "A random 162 steps were searched again on PET-MAD alone, about three times as hard and from another seed. In rev-vdW-DF2 its top was over 0.1 eV lower (about 14% of a typical barrier) in 24, and that much higher in 11. Only 10 of the lower ones were converged saddles that lead to the products, and those were at most 0.5 eV lower.", "As a test of the program alone, VASP made r²SCAN+rVV10 single points on the same structures for 1099 steps of smaller fragments without spin. Its barriers differed from our DFT code's by a mean 0.004 eV (0.6% of their mean size), and by at most 0.03."], "outcome": "The top is a saddle that was converged on DFT's forces, with a negative curvature along its mode. DFT relaxations from its two sides gave the structures before and after it. Those could stop at 0.05 eV/Å, so either may be a shelf and no true minimum.", "top_above_the_reactants_eV": {"rev-vdW-DF2": 1.39, "r²SCAN+rVV10": 1.56, "optB88-vdW": 1.38, "RPBE": 1.44, "range": "0.18 eV, 12% of their mean size (0.18 eV without RPBE)"}, "reaction_energy_eV": {"rev-vdW-DF2": -0.28, "r²SCAN+rVV10": -0.27, "optB88-vdW": -0.29, "RPBE": -0.31, "range": "0.04 eV, 14% of their mean size (0.02 eV without RPBE)", "signs": "agree"}, "rates": {"about": "By transition-state theory, at kT/h over the highest in free energy of the top and the two sides, with no tunnelling, diffusion or count of equivalent paths. Where two fragments meet, a constant is per site, and is to be multiplied by both coverages. The adsorbate's atoms vibrate harmonically on a rigid slab, with imaginary modes and those under 50 cm⁻¹ raised to that, which understates the entropy of what is loosely bound.", "°C": [200, 300, 400], "forward": {"rev-vdW-DF2_zero_point_change_to_the_top_eV": -0.16, "rev-vdW-DF2_prefactor_over_the_top_at_300_°C_per_s": "1.2e+13", "log10_rate_constant_per_s": {"rev-vdW-DF2": [-0.1, 2.3, 4.0], "r²SCAN+rVV10": [-1.9, 0.8, 2.7], "optB88-vdW": [0.1, 2.4, 4.1], "RPBE": [-0.6, 1.9, 3.6], "range": [2.0, 1.6, 1.4], "range_without_RPBE": [2.0, 1.6, 1.4]}}, "backward": {"rev-vdW-DF2_zero_point_change_to_the_top_eV": -0.18, "rev-vdW-DF2_prefactor_over_the_top_at_300_°C_per_s": "6.0e+12", "log10_rate_constant_per_s": {"rev-vdW-DF2": [-3.2, -0.4, 1.6], "r²SCAN+rVV10": [-4.8, -1.7, 0.5], "optB88-vdW": [-3.1, -0.3, 1.7], "RPBE": [-3.9, -1.0, 1.1], "range": [1.7, 1.4, 1.2], "range_without_RPBE": [1.7, 1.4, 1.2]}}}, "in_rev-vdW-DF2": {"apart": {"cyclo[CCH(O)CH2CH2CHCHCH2CH2]*": "O to 1 Ir; C to 2 Ir (×2); H to 1 Ir (×2); C to 1 Ir", "O*": "O to 3 Ir", "OH*": "O to 2 Ir", "cyclo[CCH(O)CH2CH2CCHCH2CH2]*": "O to 1 Ir; C to 2 Ir (×2); H to 1 Ir; C to 1 Ir"}, "along_the_path": {"before": {"eV_against_the_top_on_the_structures_mesh": -0.97, "parting_C13–H14_Å": 1.1, "forming_H14–O21_Å": 2.58, "bonded": "O to 1 Ir; C to 2 Ir; H to 1 Ir; C to 1 Ir (×2); O to 3 Ir"}, "top": {"eV_against_the_top_on_the_structures_mesh": 0.0, "parting_C13–H14_Å": 1.38, "forming_H14–O21_Å": 1.31, "bonded": "O to 1 Ir; C to 2 Ir; H to 1 Ir; C to 1 Ir (×2); O to 2 Ir"}, "after": {"eV_against_the_top_on_the_structures_mesh": -1.25, "parting_C13–H14_Å": 2.69, "forming_H14–O21_Å": 0.98, "bonded": "O to 1 Ir; C to 2 Ir (×2); H to 1 Ir; C to 1 Ir; O to 2 Ir"}}, "at_the_top": {"bonds_to_the_slab_Å": {"O1–Ir(s)": [1.99], "C4–Ir(s)": [2.04, 2.22], "H7–Ir(s)": [1.94], "C11–Ir(s)": [2.15], "C13–Ir(s)": [2.06], "O21–Ir(s)": [2.05, 2.09]}, "own_bonds_Å": {"O1–C2": 1.42, "C2–C4": 1.53, "C4–C5": 1.51, "C5–H7": 1.15, "C5–C8": 1.54, "C8–C11": 1.53, "C11–C13": 1.49, "C13–H14": 1.38, "C13–C15": 1.52, "C2–C18": 1.57, "C15–C18": 1.54}, "bader_charge_e": -1.18, "bader_charges_e": {"O1": -0.9, "C2": 0.52, "C4": -0.23, "C5": 0.02, "C8": 0.04, "C11": -0.11, "C13": -0.25, "C15": 0.04, "C18": 0.02, "O21": -0.82}, "work_function_eV": {"clean": 5.75, "with_it": 4.95}, "d_band_centre_of_the_bonded_atoms_when_clean_eV": -2.13, "largest_move_of_a_slab_atom_Å": 0.2, "wavenumbers_cm-1": "1600i 118 140 174 209 241 268 284 293 326 341 359 398 422 445 491 499 530 556 564 587 617 750 765 796 812 858 898 927 944 978 991 1008 1045 1072 1107 1126 1131 1142 1167 1202 1209 1222 1232 1250 1263 1297 1314 1319 1348 1399 1430 1449 2344 2571 2832 2886 2894 2911 2917 2949 2959 2965", "structure_Å": "O1 0.00 0.00 2.04; C2 1.30 0.07 2.60; H3 1.19 0.58 3.58; C4 2.25 0.90 1.73; C5 3.39 1.52 2.50; H6 2.99 2.13 3.34; H7 3.91 2.36 1.91; C8 4.53 0.62 3.03; H9 5.38 1.28 3.25; H10 4.21 0.20 4.00; C11 5.02 -0.52 2.14; H12 6.06 -0.78 2.44; C13 4.19 -1.76 2.04; H14 5.10 -2.79 1.96; C15 3.12 -1.99 3.09; H16 2.97 -3.08 3.19; H17 3.51 -1.64 4.06; C18 1.70 -1.43 2.87; H19 1.07 -1.75 3.72; H20 1.26 -1.99 2.00; O21 6.12 -3.56 1.65; Ir(s) -0.08 -0.10 0.06; Ir(s) 2.70 -0.03 -0.02; Ir(s) 1.36 2.25 0.20; Ir(s) 4.13 2.33 -0.02; Ir(s) 5.43 -0.06 0.08; Ir(s) 3.97 -2.37 0.08; Ir(s) 6.85 -2.48 0.06; Ir(s) 5.46 -4.80 0.09"}}, "notes": ["Whatever has over nine atoms other than H is in a wider cell than the rest. Each energy is taken against its own cell's clean slab."], "run_times": ["a search for a fragment's poses with the learned potential PET-MAD (170 atoms): 1,188 s on 16 vCPUs (AMD EPYC).", "a search for a step's saddles with the learned potential PET-MAD (171 atoms): 3,191 s on 16 vCPUs (AMD EPYC).", "rev-vdW-DF2 search for a saddle and its ends in our DFT code, with the learned potential PET-MAD choosing the steps, 2 runs (171 atoms): 2,322 to 3,146 s each on 16 vCPUs (AMD EPYC).", "rev-vdW-DF2 relaxation of a slab in our DFT code (150 atoms): 177 s on 16 vCPUs (AMD EPYC).", "a run of our DFT code that needed more memory, 2 runs (150 to 171 atoms): 260 to 388 s each on 16 vCPUs (AMD EPYC).", "rev-vdW-DF2 single point on a slab in our DFT code, with a search for lower electronic states, 2 runs (150 to 171 atoms): 962 to 1,090 s each on 32 vCPUs (AMD EPYC).", "r²SCAN+rVV10 single point on a slab in our DFT code, with a search for lower electronic states, 2 runs (150 to 171 atoms): 475 to 977 s each on 16 vCPUs (AMD EPYC, Intel Xeon).", "optB88-vdW single point on a slab in our DFT code, with a search for lower electronic states, 2 runs (150 to 171 atoms): 189 to 470 s each on 16 vCPUs (AMD EPYC).", "RPBE single point on a slab in our DFT code, with a search for lower electronic states, 2 runs (150 to 171 atoms): 123 to 289 s each on 16 vCPUs (AMD EPYC).", "rev-vdW-DF2 single point on a slab in our DFT code, with a search for lower electronic states (150 atoms): 111 s on 16 vCPUs (AMD EPYC).", "searches for saddles and their ends with a learned potential, and not DFT (171 atoms): 14 s on one shared H100.", "rev-vdW-DF2 force constants of an adsorbate by finite differences in our DFT code, 4 runs (171 atoms): 2,259 to 2,893 s each on 16 vCPUs (AMD EPYC)."]}